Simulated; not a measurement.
{"formula": "BaCuO2", "space_group": "C2/m", "property": "orbital make-up of the electronic states", "method": {"name": "r²SCAN+U (U = 3 eV on Cu), with Löwdin's projections of the states", "program": "our DFT code", "known_error": "In our tests on eleven compounds of Cr to Ni, VASP's U, which acts on other orbitals than our DFT code's, gave the d states 1 to 9 points more of the valence edge, in one made the lowest empty state another band's, and moved the d states' centre up by up to 0.4 eV and the anion's p down by up to 0.6 in the five where those were compared, while another choice of orbitals often changes a share by 10 to 60% of itself."}, "notes": ["Our DFT code projects the states on free atoms' orbitals, made orthogonal by Löwdin's method, and our own script averages over energy, so counts and shares are approximate.", "A shell's centre is the mean energy of the middle 80% of its filled states, over all its element's atoms, and its marks are the means around their 10% and 90% points. Its count includes its share of the bonds, so a formally empty shell has one too.", "What a shell has below the lowest energy that is counted, as in the 2s bands of N, O and F, is left out, so its count can be short.", "Energies are from the valence-band top, and states are counted down to −12 eV, or −17 for Ba 5p. A shell may have gaps between its marks, so its centre is a mean and needn't be a level. Weight in a distant band can pull a mark far out, and the centre too.", "The U lowers the filled states of the shell that it acts on and raises the empty ones, so these figures depend on its size.", "The shares of the highest filled and the lowest empty state are means over any states that are degenerate with them. Those within 0.3 eV can differ, since a flatter band nearby can outweigh that state.", "The rest of the states lies in shells that aren't named, such as most elements' outer s, or in no orbital, as between the atoms. Most metals' empty p shells aren't projected on, so their neighbours' counts and shares take in part of that weight.", "The empty d shell of Ba is projected on for the shares, and not for the counts.", "The d shell of Ba is wide enough to take in part of the neighbours' states, so its weight in the filled states can be too high.", "These states are calculated without spin–orbit coupling, which would split Ba 5p.", "The remaining notes are on the crystal's structure and ground state.", "In our tests on ten oxides and oxychlorides of divalent Cu, the gap in r²SCAN with a U missed measured ones by 0.4 eV on average, and was from 1.0 too narrow to 0.4 too wide.", "r²SCAN+U can choose the wrong magnetic order, or give one to a crystal that really has none.", "With a U, an order of the d orbitals can distort a crystal far more than it really does."], "caution": "The crystal's structure or ground state is in some doubt; see the notes after the results.", "structure": {"cell": {"a": 7.306, "b": 4.106, "c": 6.419, "beta": 113.91}, "sites": [["Ba", "2a", 0, 0, 0], ["Cu", "2d", 0, 0.5, 0.5], ["O", "4i", 0.4073, 0, 0.2056]], "relaxed_in": "r²SCAN+U (U = 3 eV on Cu)", "starting_structure": "a calculated one from the Alexandria database"}, "values": {"filled_shells": {"Ba 5p": {"electrons_per_atom": 5.9, "centre_eV": -10.72, "lower_mark_eV": -11.0, "upper_mark_eV": -9.9}, "Cu 3d": {"electrons_per_atom": 9.3, "centre_eV": -3.53, "lower_mark_eV": -5.1, "upper_mark_eV": -1.5}, "O 2p": {"electrons_per_atom": 5.2, "centre_eV": -2.07, "lower_mark_eV": -4.7, "upper_mark_eV": -0.6}}, "shares_within_0.3_eV_of_the_valence_band_top_percent": {"O 2p": 70, "Cu 3d": 23, "Ba 5d": 3, "the rest": 4}, "shares_within_0.3_eV_of_the_conduction_band_bottom_percent": {"O 2p": 52, "Cu 3d": 40, "Ba 5d": 4, "the rest": 3}, "shares_of_the_highest_filled_state_percent": {"O 2p": 74, "Cu 3d": 21, "the rest": 5}, "shares_of_the_lowest_empty_state_percent": {"O 2p": 50, "Cu 3d": 41, "Ba 5d": 6, "the rest": 3}}, "ground_state": {"method": "r²SCAN+U", "program": "our DFT code", "energy_above_hull_meV_per_atom": 214, "magnetic_order": "antiferromagnetic"}, "notes_on_the_results": {"notes": ["The highest energy at which Ba 5p holds most of the states is −10.50 eV, and the next band begins 5.20 eV above that.", "The remaining notes are on the crystal's structure and ground state.", "The crystal's relaxation began in space group R-3m with 4 atoms in the primitive cell, and didn't keep that symmetry.", "The crystal lies 214 meV per atom above another structure of this formula, one from the Materials Project in space group Cmcm.", "The electrons with a U may settle in several states, and this is the lowest that a search found in this cell."]}, "run_times": {"this_property": ["Our DFT code, r²SCAN+U single point with density of states, 2 runs (8 atoms, 200 k-points, 1,120-point k-mesh for the density of states, spin-polarised): 37 to 40 s each on 16 vCPUs (AMD EPYC).", "Of these, the runs added for the analysis of the shells (methods run: r²SCAN+U) used 9.9 vCPU-minutes.", "Of these, the runs added for the analysis of the band edges (methods run: r²SCAN+U) used 11 vCPU-minutes.", "A calculation may also rest on runs that weren't added for it."]}}